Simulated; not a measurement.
{"formula": "Zn2Te3O8", "space_group": "C2/c", "property": "surface energy and band edges", "of": {"face": "(0 0 1)", "termination": "O, with Te at 0.18 Å beneath it as cut"}, "method": {"name": "r²SCAN on a slab, with HSE06 for the band edges that are marked so", "program": "dft", "known_error": "In our tests on ten faces, ionisation energies were on average 0.4 eV off in HSE06 and 0.8 in r²SCAN, and up to 1.1 and 1.7 too low (MgO), and seven faces' affinities 0.3 and 0.4 eV off on average, and up to 0.9 and 1.2; the surface energy is untested."}, "notes": ["The cut breaks 6.1 Te–O (2.30 Å) bonds per nm², besides 6.1 Zn–O (2.59 Å) contacts, for the two new faces together.", "The slab is bare and stoichiometric. A learned potential (PET-OMat) chose its cut and starting positions, from which r²SCAN relaxed it, with its middle held. A reconstruction may have been missed.", "The values leave out spin–orbit coupling.", "The remaining notes are on the crystal's structure and ground state.", "The gap in r²SCAN is typically 20 to 30% too narrow, by our tests."], "values": {"surface_energy_J_per_m2": 0.38, "ionisation_energy_eV": 6.13, "electron_affinity_eV": 2.24, "ionisation_energy_hse06_eV": 6.68, "electron_affinity_hse06_eV": 1.92, "gap_at_face_eV": 3.89, "tensile_surface_stress_averaged_over_directions_N_per_m": -0.1, "outer_atoms_move_out_from_slab_middle_A": {"O": 0.01}}, "structure": {"cell": {"a": 12.696, "b": 5.192, "c": 11.833, "beta": 99.71}, "sites": [["Zn", "8f", 0.2275, 0.2197, 0.3427], ["Te", "4e", 0, 0.8664, 0.25], ["Te", "8f", 0.1368, 0.2035, 0.0534], ["O", "8f", 0.0815, 0.0908, 0.3545], ["O", "8f", 0.1133, 0.1037, 0.6411], ["O", "8f", 0.1971, 0.388, 0.1863], ["O", "8f", 0.2355, 0.5179, 0.4624]], "relaxed_in": "r²SCAN", "starting_structure": "a measured one from the Crystallography Open Database", "slab": {"atoms": 52, "thickness_A": 23.3, "surface_cell": {"a": 5.19, "b": 6.86, "gamma": 112.2}}}, "ground_state": {"method": "r²SCAN", "program": "dft", "energy_above_hull_meV_per_atom": 0, "magnetic_order": "none"}, "run_times": {"this_property": ["The learned potential PET-OMat, first guess at the structure, which DFT may not use (26 atoms): 10 s on 4 vCPUs (Intel Xeon).", "The learned potential PET-OMat, screening and relaxations of candidate slabs, 4 runs: from 48 s (at most 128 atoms, 1 face) to 7.9 min (at most 128 atoms, 12 faces) on 16 vCPUs, summing to 15 min.", "r²SCAN relaxation in a fixed cell (78 atoms, 6 k-points, cell with vacuum, 7 steps): 40 s on 16 vCPUs (AMD EPYC).", "r²SCAN single point (78 atoms, 6 k-points, cell with vacuum): 20 s on 16 vCPUs (AMD EPYC).", "r²SCAN single point, 3 runs (26 atoms): from 14 s to 19 s (both of those: 36 k-points) on 4 vCPUs, summing to 49 s.", "r²SCAN relaxation in a fixed cell, 5 runs (cell with vacuum): from 19 s (26 atoms, 12 k-points, 6 steps) to 2.4 min (130 atoms, 6 k-points, 8 steps) on 16 vCPUs (AMD EPYC), summing to 6.4 min.", "r²SCAN single point, 6 runs (cell with vacuum): from 15 s (78 atoms, 2 k-points) to 68 s (130 atoms, 6 k-points) on 16 vCPUs (AMD EPYC), summing to 3.0 min.", "r²SCAN single point, 2 runs (26 atoms, cell with vacuum): 11 s (6 k-points) and 20 s (12 k-points) on 4 vCPUs (AMD EPYC).", "r²SCAN single point with band energies, 3 runs (cell with vacuum): from 49 s (52 atoms, 12 k-points, bands at 29 k-points) to 2.3 min (130 atoms, 6 k-points, bands at 17 k-points) on 16 vCPUs (AMD EPYC), summing to 5.0 min.", "r²SCAN single point with band energies, 2 runs (26 atoms, bands at 1 k-point): 12 s (16 k-points) and 15 s (24 k-points) on 4 vCPUs (AMD EPYC).", "HSE06 single point with band energies (26 atoms, 16 k-points, bands at 4 k-points): 26 s on 16 vCPUs (AMD EPYC).", "HSE06 single point, 3 runs (cell with vacuum): from 24 s (26 atoms, 6 k-points) to 2.4 min (78 atoms, 3 k-points) on 16 vCPUs (AMD EPYC), summing to 4.0 min.", "Together these used 9.3 vCPU-hours.", "These runs were for 3 cuts of its faces together."]}}